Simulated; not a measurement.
{"formula": "Ir", "space_group": "R-3m", "property": "Bader charges", "method": {"name": "r²SCAN, with Bader's analysis of the density", "program": "our DFT code", "known_error": "In our tests on over 100 crystals, our DFT code's and VASP's mean charges of an element differed by 0.01 e in the median, and by about 0.3 e at most, in perchlorates, where our DFT code's match a calculation with all the electrons."}, "notes": ["Sites are numbered by element in the order of the structure's list, and are given only where an element's atoms differ by 0.05 e or more.", "A Bader charge is not an oxidation state: in a salt it's usually smaller, and in an alloy it also counts how the atoms share the space.", "Our own script averages the atoms' charges, and gives any maximum of the density on a bond between two like atoms of a non-metal or metalloid to those atoms.", "Electrons between the atoms, as in an electride, count as an atom's unless the density has a maximum there.", "The values leave out spin–orbit coupling."], "caution": "The crystal's structure or ground state is in some doubt; see the notes after the results.", "structure": {"cell": {"a": 2.721, "c": 19.992}, "sites": [["Ir", "3a", 0, 0, 0], ["Ir", "6c", 0, 0, 0.2231]], "relaxed_in": "r²SCAN", "starting_structure": "a calculated one from the Open Quantum Materials Database"}, "values": {"mean_charges_e": {"Ir": 0.0}, "charges_of_unlike_sites_e": {"Ir1": 0.04, "Ir2": -0.02}, "mean_basin_volumes_Å3": {"Ir": 14.2}}, "ground_state": {"method": "r²SCAN", "program": "our DFT code", "energy_above_hull_meV_per_atom": 57, "magnetic_order": "none"}, "notes_on_the_results": {"notes": ["The remaining notes are on the crystal's structure and ground state.", "Another structure of this formula, a measured one (COD 9008470) in space group Fm-3m, lies 57 meV per atom below the crystal."]}, "run_times": {"this_property": ["Our DFT code, r²SCAN single point with Bader charges (3 atoms, 5,776 k-points): 20 s on 4 vCPUs (AMD EPYC)."]}}